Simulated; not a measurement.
{"material": "Hf0.5Zr0.5O2 with Ba on 6.25% of the cation sites and compensating vacancies on 3.12% of the O sites, as a (111) film at 0% biaxial strain", "series": ["Hf0.5Zr0.5O2 with n Ba on cation sites and n anion vacancies, in a cell of 32 formula units, as a (111) film at 0% strain: the number n changes", "Hf0.5Zr0.5O2 with 2 X on cation sites and 2 anion vacancies, in a cell of 32 formula units, as a (111) film at 0% strain: the element X changes", "Fluorite oxides with 2 Ba on cation sites and 2 anion vacancies, in a cell of 32 formula units, as a (111) film at 0% strain: the host changes", "Hf0.5Zr0.5O2 with 2 Ba on cation sites and 2 anion vacancies, in a cell of 32 formula units, as a (111) film: the strain changes"], "method": "Plane-wave PAW DFT in our DFT code, with static nuclei, in a neutral periodic cell of 32 formula units, Hf15Zr15Ba2O62. Structures were searched with the learned potential PET-MAD, which also proposed the steps, and relaxed on r²SCAN+rVV10's forces at the k-point (¼, ¼, ¼). Values in r²SCAN, PBEsol and LDA are each relaxed again in that functional, on its own lattice, and HSE06's are single points on the r²SCAN+rVV10 structures. Energies, gaps and charges are taken on four k-points that include Γ, after a search for lower electronic states, which also tries spin in the main method, and in the others if the gap is narrow. A gap is between the last filled and the first empty level there, a defect's included. The smooth cutoff is centred at 570 eV, or 510 eV in HSE06. The film is a bulk cell with no surfaces, whose plane is held at this strain from the same composition's stress-free polar phase (positive is tensile). It can stretch and shear out of that plane. The polar phase's long axis is a, its polar and spacer layers alternate along b, and its polar axis is c. Space groups are those of the pure oxides. The starting state was tested for a plateau by relaxing its atoms further, towards 0.001 eV/Å, and then its cell if they moved, and any fall of over 0.5 meV per formula unit was kept. The reversed states and any minimum on a route weren't tested so. The cations are in one fixed quasi-random arrangement. Coordinations are Hoppe's effective ones, with their weighted bond lengths. The dopants' and vacancies' sites aren't searched again in the reversed state, so it can differ in energy. Uniform reversal is a climbing elastic band on which the rows of anions along c are held in step, as is the ions' net shift along a and b. The atoms are otherwise free. A barrier is its top over the starting state. That top wasn't tested for a second unstable direction, so a lower way may lie beside it. The polarisation is half the charge that a reversal moves along c, by Berry phases. Those phases, and the images' and the reversed state's energies, are at (¼, ¼, ¼). The steepest slope is the field along c at which the band's own path would run downhill throughout. Nothing is relaxed in a field, so it only estimates the intrinsic coercive field. Real films switch by nuclei and moving walls, at lower fields. The free path holds no atoms, and its barrier depends on the cell's size. It was searched with PET-MAD, on which its way between the saddles rests. The other methods have only the saddle that is highest in the main one.", "known_errors": ["The checks against measurements give mean differences, for r²SCAN+rVV10 unless another method is named. Our marks were set beforehand. A value's is in brackets, and changes between compositions or stresses have to be within 50% of their size, with 80% going the right way.", "The polarisation by the tetragonal route, against spontaneous ones inferred from Y-doped HfO2 films: 12% off on 3 values (mark 20%). This met our marks.", "That polarisation, against √3 times the remanent one of (111) HfO2 films with Ce, Y or Zr: 2.1 times as large on 5 values (mark 20%); the changes are 46% off; 2 of 2 go the right way. This missed our marks. A remanent value counts only the part of a film that is polar and switches.", "The steepest slope of a uniform reversal's energy against its polarisation, on the route where it's least, against the coercive fields along c of (111) HfO2 films with Ce, Y or Zr: 7.7 times as large on 5 values (mark 50%). This missed our marks. Films switch by nuclei and moving walls.", "Barriers have no measured values. Other dopants weren't checked, nor the effects of vacancies or strain.", "VASP's r²SCAN+rVV10 differs by 4% on 22 barriers (of 74 meV per formula unit on average).", "In undoped crystals, on 24 barriers (of 106 meV per formula unit on average), the differences from the RPA are 5% for r²SCAN+rVV10, 7% for r²SCAN, 5% for PBEsol, 9% for LDA and 12% for HSE06.", "The free path is searched twice, the second time harder, and the lower sound one is kept. ", "Our DFT code warns that the Berry phases' mesh is coarse, but 2×2×4 k-points changed 15 polarisations by 0.3% at most.", "Another quasi-random arrangement of the dopants changed 48 uniform barriers by 11% on average, and 37 meV per formula unit at most."], "doubts": ["Some of these results are doubtful; see the notes after them."], "starting_state": {"r²SCAN+rVV10": {"a_b_c_A": [5.297, 5.034, 5.118], "volume_per_cation_site_A3": 34.12, "by_element": {"Ba": {"coordination": 6.8, "bond_A": 2.607, "bader_charge_e": 1.53}, "Hf": {"coordination": 6.6, "bond_A": 2.126, "bader_charge_e": 2.72}, "Zr": {"coordination": 6.4, "bond_A": 2.138, "bader_charge_e": 2.67}, "O": {"coordination": 3.2, "bond_A": 2.132, "bader_charge_e": -1.35}}, "mean_anion_shifts_from_fluorite_A": {"tetragonal_along_a": 0.356, "polar_along_c": 0.296, "antipolar_along_c": 0.296}, "mean_stress_in_the_plane_GPa": -0.2}, "gap_eV": {"r²SCAN+rVV10": 4.25, "HSE06": 5.32}}, "uniform_reversal": {"by the tetragonal structure": {"motion": "The threefold oxygens go back through their fluorite sites, and the same layers end polar.", "no_band_to_a_reversed_state": "In r²SCAN+rVV10 the reversed state relaxed to a structure nearer to the tetragonal phase. It ended 0.42 Å rms from the pure tetragonal phase, with 5 atoms over 0.7 Å from its sites, and 26% of the way to the antipolar phase."}, "with the layers changing roles": {"motion": "The spacer layers turn polar as the polar ones turn into spacers. Halfway is the Pbcn structure, or the tetragonal one where the antipolar shift vanishes.", "no_band_to_a_reversed_state": "In r²SCAN+rVV10 the reversed state relaxed to a structure nearer to the tetragonal phase. It ended 0.41 Å rms from the pure tetragonal phase, with 5 atoms over 0.7 Å from its sites, and 50% of the way to the polar phase."}, "across the cation planes": {"motion": "The threefold oxygens go on through a plane of cations, by the Pbcm structure. That moves charge the opposite way to the other two routes.", "barrier_meV_per_formula_unit": {"r²SCAN+rVV10": 125.7, "r²SCAN": 134.4, "PBEsol": 126.1, "LDA": 126.0, "HSE06": 147.1}, "polarisation_uC_per_cm2": {"r²SCAN+rVV10": 60.0, "r²SCAN": 61.8, "PBEsol": 60.6, "LDA": 60.0}, "steepest_slope_as_a_field_there_and_back_MV_per_cm": {"r²SCAN+rVV10": [17.7, 16.1], "r²SCAN": [18.3, 16.4], "PBEsol": [18.2, 16.0], "LDA": [19.0, 17.1]}, "reversed_state's_energy_meV_per_formula_unit": {"r²SCAN+rVV10": 0.0, "r²SCAN": 0.2, "PBEsol": 0.1, "LDA": -0.2}, "r²SCAN+rVV10": {"polarisation_normal_to_the_film_uC_per_cm2": 34.8, "anions'_mean_travel_against_the_cations_A": 0.646, "effective_charge_of_an_anion_over_that_travel_e": -2.04, "images": {"charge_switched_uC_per_cm2": [0.0, 6.7, 16.3, 27.8, 41.4, 57.2, 74.9, 90.3, 102.9, 113.0, 120.1], "energy_meV_per_formula_unit": [0.0, 6.8, 34.3, 76.6, 111.9, 125.6, 111.9, 78.3, 37.7, 7.7, 0.0], "largest_force_left_eV_per_A": 0.05}}, "top": {"r²SCAN+rVV10": {"a_b_c_A": [5.33, 4.982, 5.079], "angles_deg": [91.1, 90.1, 90.2], "volume_per_cation_site_A3": 33.7, "by_element": {"Ba": {"coordination": 7.2, "bond_A": 2.644, "bader_charge_e": 1.53}, "Hf": {"coordination": 6.1, "bond_A": 2.11, "bader_charge_e": 2.71}, "Zr": {"coordination": 6.0, "bond_A": 2.127, "bader_charge_e": 2.66}, "O": {"coordination": 3.0, "bond_A": 2.112, "bader_charge_e": -1.35}}, "mean_anion_shifts_from_fluorite_A": {"tetragonal_along_a": 0.353, "polar_along_c": 0.6, "antipolar_along_c": 0.594}, "mean_stress_in_the_plane_GPa": 0.6}, "gap_eV": {"r²SCAN+rVV10": 4.06, "HSE06": 5.1}}}}, "lowest_free_path_found": {"search": "PET-MAD relaxed 2 paths, towards 1 reversed state. The one that was kept, by its r²SCAN+rVV10 top, began as the route across the cation planes, taken by single rows of oxygen. It has 7 high summits in PET-MAD, of which r²SCAN+rVV10 refined 1.", "barrier_meV_per_formula_unit": {"r²SCAN+rVV10": 23.4, "r²SCAN": 28.5, "PBEsol": 25.3, "LDA": 23.2, "HSE06": 32.8}, "PET-MAD": {"deepest_well_on_the_way_under_both_polar_states_meV_per_formula_unit": 24}, "r²SCAN+rVV10": {"barrier_eV_per_cell": 0.75, "barrier_over_the_lowest_uniform_one": 0.19, "rows_of_oxygen_at_the_top": {"under a fifth of the way": 2, "on their way": 2, "over four fifths of the way": 4}}, "top": {"r²SCAN+rVV10": {"a_b_c_A": [5.288, 5.01, 5.133], "angles_deg": [90.1, 90.0, 90.4], "volume_per_cation_site_A3": 34.0, "by_element": {"Ba": {"coordination": 7.2, "bond_A": 2.634, "bader_charge_e": 1.54}, "Hf": {"coordination": 6.5, "bond_A": 2.123, "bader_charge_e": 2.71}, "Zr": {"coordination": 6.5, "bond_A": 2.147, "bader_charge_e": 2.68}, "O": {"coordination": 3.2, "bond_A": 2.134, "bader_charge_e": -1.35}}, "mean_anion_shifts_from_fluorite_A": {"tetragonal_along_a": 0.343, "polar_along_c": 0.743, "antipolar_along_c": 0.74}, "mean_stress_in_the_plane_GPa": 1.6}, "gap_eV": {"r²SCAN+rVV10": 4.33, "HSE06": 5.44}}}, "changes": {"from": "Hf0.5Zr0.5O2 with Ba on 6.25% of the cation sites and compensating vacancies on 3.12% of the O sites, stress-free", "the barrier to uniform reversal across the cation planes, in meV per formula unit": {"r²SCAN+rVV10": 0.3, "r²SCAN": 0.6, "PBEsol": 0.7, "LDA": 1.1, "HSE06": -0.2, "methods_agree_on_the_sign": "too close to tell"}, "the barrier on the lowest free path found, in meV per formula unit": {"r²SCAN+rVV10": 1.2, "r²SCAN": 1.2, "PBEsol": 1.2, "LDA": 1.3, "HSE06": -0.3, "methods_agree_on_the_sign": "too close to tell", "note": "The other case's record lists a doubt on this."}, "the polarisation that reverses across the cation planes, in μC/cm²": {"r²SCAN+rVV10": 0.0, "r²SCAN": 0.1, "PBEsol": 0.0, "LDA": 0.0, "methods_agree_on_the_sign": "too close to tell"}}, "r²SCAN+rVV10_structure_at_the_top_across_the_cation_planes": {"cell_A": [[10.658, -0.107, -0.087], [0.065, 9.963, -0.087], [0.065, -0.107, 10.157]], "fractional_positions": {"Ba": "0.9929 0.9694 0.9784; 0.2538 0.4688 0.2217", "Hf": "0.0188 0.0093 0.4851; 0.9804 0.2451 0.7322; 0.0215 0.5078 0.4734; 0.9934 0.7294 0.2385; 0.2666 0.2364 0.4939; 0.2672 0.7406 0.4781; 0.5000 0.2377 0.2382; 0.4888 0.2331 0.7265; 0.5102 0.5192 0.9839; 0.5125 0.5195 0.4817; 0.4847 0.7438 0.2417; 0.7361 0.0197 0.7242; 0.7652 0.2437 0.9761; 0.7689 0.2504 0.4823; 0.7502 0.7377 0.9874", "Zr": "0.9822 0.2430 0.2510; 0.0131 0.5246 0.9650; 0.9853 0.7399 0.7089; 0.2345 0.0148 0.2265; 0.2320 0.0160 0.7226; 0.2554 0.2357 0.9701; 0.2329 0.5086 0.7282; 0.2699 0.7475 0.9777; 0.5139 0.0189 0.9818; 0.5202 0.0107 0.4778; 0.4809 0.7497 0.7359; 0.7412 0.0177 0.2218; 0.7362 0.5129 0.2350; 0.7287 0.5121 0.7283; 0.7620 0.7354 0.4881", "O": "0.1395 0.1912 0.1200; 0.1301 0.1528 0.3606; 0.1209 0.1546 0.6052; 0.1237 0.1508 0.8461; 0.0288 0.4330 0.2600; 0.1920 0.4180 0.4840; 0.0510 0.4325 0.7169; 0.1852 0.4263 0.9397; 0.1128 0.6658 0.0961; 0.1243 0.6583 0.3633; 0.1311 0.6468 0.6023; 0.1181 0.6727 0.8521; 0.0611 0.9196 0.2380; 0.1974 0.9280 0.4791; 0.0602 0.9249 0.6997; 0.2205 0.9358 0.9987; 0.3824 0.1135 0.1098; 0.3736 0.1124 0.3527; 0.3800 0.1000 0.6029; 0.3773 0.1101 0.8538; 0.4331 0.3377 0.4420; 0.3117 0.3236 0.7076; 0.4168 0.3488 0.0240; 0.3884 0.6327 0.0991; 0.3874 0.6135 0.3620; 0.3754 0.6044 0.6070; 0.3729 0.5970 0.8548; 0.3148 0.8366 0.2453; 0.4457 0.8305 0.4809; 0.3033 0.8309 0.7330; 0.4522 0.8340 0.9466; 0.6274 0.1592 0.1074; 0.6287 0.1505 0.3568; 0.6247 0.1573 0.6017; 0.6189 0.1545 0.8570; 0.5534 0.4306 0.2269; 0.6866 0.4308 0.4864; 0.5523 0.4208 0.7239; 0.6844 0.4253 0.9711; 0.6237 0.6543 0.1055; 0.6292 0.6539 0.3546; 0.6232 0.6552 0.6091; 0.6219 0.6527 0.8555; 0.5639 0.9271 0.2270; 0.6967 0.9225 0.4802; 0.5609 0.9303 0.7137; 0.6973 0.9319 0.9831; 0.8673 0.1344 0.1121; 0.8768 0.0913 0.3585; 0.8758 0.1017 0.6042; 0.8576 0.1201 0.8466; 0.7966 0.3294 0.2684; 0.9468 0.3217 0.4810; 0.8033 0.3316 0.7053; 0.9336 0.3426 0.9504; 0.8722 0.6006 0.1042; 0.8703 0.6122 0.3582; 0.8721 0.5975 0.6056; 0.8729 0.6223 0.8582; 0.8284 0.8387 0.1781; 0.9392 0.8246 0.4973; 0.8190 0.8436 0.7582"}}, "notes_on_the_results": {"doubts": ["In PET-MAD the free path passes through a structure 24 meV per formula unit below both polar states. The barrier that is given counts from the start, and the climb out of that structure is larger."]}, "run_times": ["tighter r²SCAN+rVV10 relaxations of the phases in our DFT code, 7 runs (94 atoms): 56 to 125 s each on 8 vCPUs (AMD EPYC 9755, Intel Xeon).", "one route's r²SCAN+rVV10 relaxations and elastic bands in our DFT code, with starts and steps from PET-MAD, 3 runs (94 atoms): 485 to 962 s each on 8 vCPUs (AMD EPYC 9755).", "a search for paths with PET-MAD, and its r²SCAN+rVV10 saddles in our DFT code, 2 runs (94 atoms): 625 to 680 s each on 16 vCPUs (AMD EPYC 9755, Intel Xeon 6975P-C).", "r²SCAN+rVV10 single points in our DFT code, with a search for lower electronic states and Bader charges (94 atoms): 947 s on 8 vCPUs (AMD EPYC).", "the phases, bands and saddle relaxed again in r²SCAN, in our DFT code, with steps from PET-MAD, 2 runs (94 atoms): 116 to 1,108 s each on 8 vCPUs (AMD EPYC, AMD EPYC 9755).", "tighter r²SCAN relaxations of the phases in our DFT code, 2 runs (94 atoms): 58 to 301 s each on 8 vCPUs (AMD EPYC 9755).", "r²SCAN single points in our DFT code, with a search for lower electronic states (94 atoms): 612 s on 8 vCPUs (AMD EPYC 9755).", "the phases, bands and saddle relaxed again in PBEsol, in our DFT code, with steps from PET-MAD, 2 runs (94 atoms): 107 to 794 s each on 8 vCPUs (AMD EPYC, AMD EPYC 9755).", "tighter PBEsol relaxations of the phases in our DFT code, 2 runs (94 atoms): 48 to 232 s each on 8 vCPUs (AMD EPYC 9755).", "PBEsol single points in our DFT code, with a search for lower electronic states (94 atoms): 227 s on 8 vCPUs (AMD EPYC 9755).", "the phases, bands and saddle relaxed again in LDA, in our DFT code, with steps from PET-MAD, 2 runs (94 atoms): 86 to 1,015 s each on 8 vCPUs (AMD EPYC, AMD EPYC 9755).", "tighter LDA relaxations of the phases in our DFT code, 2 runs (94 atoms): 31 to 205 s each on 8 vCPUs (AMD EPYC, AMD EPYC 9755).", "LDA single points in our DFT code, with a search for lower electronic states (94 atoms): 220 s on 8 vCPUs (AMD EPYC 9755).", "HSE06 single points in our DFT code, with a search for lower electronic states, 2 runs (94 atoms): 59 to 66 s each on one H100.", "r²SCAN+rVV10 single points in our DFT code, with a search for lower electronic states and Berry phases (94 atoms): 742 s on 8 vCPUs (AMD EPYC 9755).", "r²SCAN single points in our DFT code, with a search for lower electronic states and Berry phases (94 atoms): 671 s on 8 vCPUs (AMD EPYC 9755).", "PBEsol single points in our DFT code, with a search for lower electronic states and Berry phases (94 atoms): 223 s on 8 vCPUs (AMD EPYC 9755).", "LDA single points in our DFT code, with a search for lower electronic states and Berry phases (94 atoms): 232 s on 8 vCPUs (AMD EPYC 9755)."]}